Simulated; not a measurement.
{"what": "The passage of one He atom from the gas through graphene with a 16-atom hole (four rings, fused as in pyrene) whose 10 rim atoms are replaced by O.", "series": ["Gases through graphene with a 16-atom hole (four rings, fused as in pyrene) whose 10 rim atoms are replaced by O (the gas changes)", "He through openings in graphene (the opening changes)"], "method": "Plane-wave PAW DFT in VASP 6.6.1, with Gaussian smearing of 0.05 eV, and a correction of the energy for the cell's dipole. Structures, and every value that names no other method, are from r²SCAN+rVV10 on a shifted 2×2 k-mesh, at its own lattice constant. Structures, paths and vibrations are on quicker settings (450 eV, coarser grids and softer datasets), and the values under energies are single points at 500 eV. At each minimum and top the next lower total moment was tried too. So was the next higher, if the free guest and the empty sheet have that much, if moments were opposed, or if the gap for turning a spin was under 1.2 eV. Where a low-lying state had two or more unpaired electrons on separate atoms, one start with those opposed was tried as well. The values of HSE06+D3(BJ), rev-vdW-DF2, RPBE+D3(0) are single points at those structures, from r²SCAN+rVV10's lowest spin state and any of another total within 0.4 eV, and not their own minima or saddles. HSE06's coarse exchange grid moves a helium atom's energy with its place, so each of its values counts from the lone atom at that same place. D3 is added by the library dftd3, with no three-body term. Each value under energies includes the change that r²SCAN+rVV10 gave on a shifted 4×4 k-mesh. The periodic cell is neutral, with one guest, and the sheet free-standing, with no substrate or field. Spin is collinear, with no spin–orbit coupling. Energies are static, with no zero-point or thermal terms, except where they say so.", "search": "The learned potential PET-MAD-S 1.6 proposed the structures. It relaxed the gas from 36 random places and turns within the sheet, each at a fixed height and within 4.1 Å of the defect's middle, and from ten above it. From 1 of the lowest of those in which the gas and the sheet stayed whole, it pulled the gas out to both sides, which gave 1 whole way through. r²SCAN+rVV10 followed the lowest from end to end, by our own optimiser: each image was relaxed across the path, with a spring to its proposed place, and the saddles of any highest humps were then converged with no spring. A saddle's order was tested only in the gas's own vibrations. Minima were relaxed in r²SCAN+rVV10 with every atom free and the cell fixed. No way was tried on which the gas comes out in pieces or changes atoms with the sheet, and reactions weren't searched for, so a lower route or minimum may exist.", "lab_check": "This kind missed four of its five marks against measurements, in r²SCAN+rVV10, one of them only for want of two rates. The barriers out of bilayer silica's cage for Ar, Kr and Xe are 1% under, 11% over and 22% over those that we infer from release temperatures on Ru (Zhong et al., Adv. Funct. Mater. 29, 1806583), so their rise from Ar to Xe is 57% too steep. Ten wells on graphene are 19% deeper in all than values scaled from graphite's, and neon's twice as deep. Three wells' heights are within 4%. Of twelve measured limits on rates through perfect sheets, ten are met, and for two we have no rate. We found no measured barrier for a known vacancy, boundary or hole, so those are unchecked.", "known_errors": "The search can miss a lower path or minimum. Eight random cases were searched again, harder and from another seed: seven gave the same within 2 meV, and one a top 16% higher. In cells 1.8 times as large, three cases on graphene and h-BN had tops and wells within 7%. The other functionals are at the main one's lattice constant, so part of their spread is strain. In graphene and h-BN, RPBE gains about 0.8 eV for each Å by which the sheet's bonds lengthen in all, which can be most of a low barrier, and rev-vdW-DF2 a third of that. On the chalcogenides that turns the relaxations' noise into up to 0.01 eV, or all of helium's well. ", "definitions": "Energies count from the free, relaxed gas and the empty sheet, unless they say otherwise. The path runs from above the sheet to below it. A height is that of the gas's centre of mass over the sheet's middle plane, as that lies about the opening. A well is a minimum in which the gas is whole, and none of its atoms lies within 1.2 times their covalent radii's sum of one of the sheet's. A minimum that fails that test counts as bonded, but for a noble gas's. The energy that is simply called the well's is that of the lowest before the path's first hump, or where the faces are alike, of any deeper one after its last, whose mirror image would come first. One within the opening is any between the first and last humps, and can lie outside the sheet. The contacts are the shortest, and the tightest for the atoms' covalent radii, and needn't be whole shells. An element's widening is the mean move, away from the gas and within the sheet's plane, of its atom that is nearest to the gas and any up to 0.3 Å further.", "empty_sheet": {"cell": "C102O10", "lattice_constant_A": 2.456, "faces_are_alike": true, "widest_straight_channel_radius_to_the_nuclei_A": 3.94, "buckling_A": 0.0, "cell_moment_muB": 0, "about": "This is the lowest form that was found from starts near the plain cut. One whose atoms have hopped to other sites could be lower.", "largest_move_as_the_opening_relaxed_A": 0.09}, "free_gas": {"moment_muB": 0}, "outcome": "In r²SCAN+rVV10 the path's images show no hump of over 0.02 eV, so no saddle was climbed.", "well": {"height_A": 0.24, "from_the_axis_A": 0.58, "closest_contacts_A": ["He to O 3.72", "He to O 3.81", "He to O 3.81", "He to O 3.87"], "bader_charge_e": 0.0, "largest_move_of_a_sheet_atom_A": 0.0, "cell_moment_muB": 0}, "path": {"about": "In r²SCAN+rVV10 on the quicker settings and the coarser mesh, with the smearing's entropy. Here energies count from the first image, in which the gas is already near the sheet, at about +0.00 eV from the free gas. The images include the saddles that were climbed. The others are only roughly relaxed, on springs, and can lie a few per cent over those. Of two humps that mirror each other only one was climbed.", "images_height_A": [3.0, 2.46, 1.91, 1.36, 0.82, 0.27, -0.27, -0.82, -1.36, -1.91, -2.46, -3.0], "images_eV": [0.0, 0.0, 0.0, 0.0, -0.01, -0.01, -0.01, -0.01, 0.0, 0.0, 0.0, 0.0]}, "structures": {"about": "Cartesian positions in Å, from r²SCAN+rVV10, of the guest and then of 30 of the sheet's atoms about its way.", "cell": [[19.648, 0.0, 0.0], [-9.824, 17.016, 0.0], [0.0, 0.0, 14.0]], "empty": ["C -3.02 4.57 0.00", "O -1.75 3.91 0.00", "O 1.75 -3.91 0.00", "C 3.02 -4.57 0.00", "C -0.61 4.66 0.00", "O 0.53 3.90 0.00", "C 4.23 -3.85 0.00", "O 4.25 -2.45 0.00", "O 4.26 0.44 0.00", "C 5.47 -0.33 0.00", "O 3.11 2.41 0.00", "C 4.34 1.80 0.00", "C 1.81 4.55 0.00", "C 3.03 3.84 0.00", "C 5.45 -1.74 0.00", "C 5.52 2.48 0.00", "C -5.52 -2.48 0.00", "C -5.47 0.33 0.00", "O -4.26 -0.44 0.00", "C -5.45 1.74 0.00", "C -1.84 -5.99 0.00", "C -3.03 -3.84 0.00", "C -1.81 -4.55 0.00", "C -4.34 -1.80 0.00", "O -3.11 -2.41 0.00", "O -4.25 2.45 0.00", "C -4.23 3.85 0.00", "C 0.61 -6.02 0.00", "O -0.53 -3.90 0.00", "C 0.61 -4.66 0.00"], "well": ["He 0.47 -0.33 0.24", "C -3.02 4.57 0.00", "O -1.75 3.91 0.00", "O 1.75 -3.91 0.00", "C 3.02 -4.57 0.00", "C -0.61 4.66 0.00", "O 0.53 3.90 0.00", "C 4.23 -3.85 0.00", "O 4.25 -2.45 0.00", "O 4.26 0.44 0.00", "C 5.47 -0.33 0.00", "O 3.11 2.41 0.00", "C 4.34 1.80 0.00", "C 1.81 4.55 0.00", "C 3.03 3.84 0.00", "C 5.45 -1.74 0.00", "C 5.52 2.48 0.00", "C -5.52 -2.48 0.00", "C -5.47 0.33 0.00", "O -4.26 -0.44 0.00", "C -5.45 1.74 0.00", "C -1.84 -5.99 0.00", "C -3.03 -3.84 0.00", "C -1.81 -4.55 0.00", "C -4.34 -1.80 0.00", "O -3.11 -2.41 0.00", "O -4.25 2.45 0.00", "C -4.23 3.85 0.00", "C 0.61 -6.02 0.00", "O -0.53 -3.90 0.00", "C 0.61 -4.66 0.00"]}, "run_times": ["r²SCAN+rVV10 relaxations of the perfect sheet's unit in VASP, at eight lattice constants (2 atoms): 292 s on 8 vCPUs (AMD EPYC).", "starting structures, relaxed by the learned potential PET-MAD-S 1.6, 2 runs (112 atoms): 82 to 288 s each on 4 vCPUs (AMD EPYC).", "r²SCAN+rVV10 relaxation in VASP, with any trials of other spin states, 6 runs (112 to 113 atoms): 2,022 to 12,838 s each on 16 vCPUs (AMD EPYC).", "a search for resting places and paths, by the learned potential PET-MAD-S 1.6 (113 atoms): 278 s on 8 vCPUs (AMD EPYC).", "r²SCAN+rVV10 relaxation of one image across its path, in VASP, 12 runs (113 atoms): 550 to 1,086 s each on 16 vCPUs (AMD EPYC, Intel Xeon).", "single points in VASP, with any trials of other spin states, by r²SCAN+rVV10, rev-vdW-DF2, RPBE+D3(0), 2 runs (112 to 113 atoms): 15,050 to 15,725 s each on 16 vCPUs (AMD EPYC).", "single points in VASP, with any trials of other spin states, by r²SCAN+rVV10, HSE06+D3(BJ), 2 runs (112 to 113 atoms): 8,677 to 11,861 s each on 32 vCPUs (AMD EPYC).", "single points in VASP, with any trials of other spin states, by r²SCAN+rVV10, HSE06+D3(BJ), 2 runs (1 atoms): 136 to 165 s each on 8 vCPUs (AMD EPYC).", "single points in VASP, with any trials of other spin states, by r²SCAN+rVV10, rev-vdW-DF2, RPBE+D3(0) (1 atoms): 256 s on 8 vCPUs (AMD EPYC).", "single points in VASP, with any trials of other spin states, by r²SCAN+rVV10 (1 atoms): 49 s on 8 vCPUs (AMD EPYC)."]}